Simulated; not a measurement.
{"formula": "C19H13N", "space_group": "P-1", "property": "band gap", "method": {"name": "HSE06, without phonons or spin–orbit coupling, but for the values that name the coupling", "program": "dft", "known_error": ""}, "notes": ["Coordinates of k are in the reciprocal axes of the conventional cell."], "structure": {"cell": {"a": 6.109, "b": 9.875, "c": 10.691, "alpha": 104.46, "beta": 105.44, "gamma": 89.99}, "sites": [["C", "2i", 0.0082, 0.3055, 0.3712], ["C", "2i", 0.0534, 0.6992, 0.7666], ["C", "2i", 0.0578, 0.751, 0.4276], ["C", "2i", 0.091, 0.2684, 0.8496], ["C", "2i", 0.1068, 0.6657, 0.2005], ["C", "2i", 0.1352, 0.1874, 0.6259], ["C", "2i", 0.1277, 0.7596, 0.5734], ["C", "2i", 0.1831, 0.675, 0.341], ["C", "2i", 0.2089, 0.1964, 0.7644], ["C", "2i", 0.2295, 0.5888, 0.1145], ["C", "2i", 0.2537, 0.7693, 0.85], ["C", "2i", 0.2642, 0.0222, 0.178], ["C", "2i", 0.3456, 0.0272, 0.3158], ["C", "2i", 0.3348, 0.835, 0.6587], ["C", "2i", 0.3781, 0.6054, 0.3882], ["C", "2i", 0.3925, 0.0896, 0.1216], ["C", "2i", 0.3984, 0.8376, 0.798], ["C", "2i", 0.4176, 0.5222, 0.1638], ["C", "2i", 0.4923, 0.5305, 0.3021], ["H", "2i", 0.0596, 0.3539, 0.1951], ["H", "2i", 0.103, 0.9652, 0.1197], ["H", "2i", 0.1481, 0.2777, 0.9569], ["H", "2i", 0.166, 0.3624, 0.4359], ["H", "2i", 0.1689, 0.5809, 0.0077], ["H", "2i", 0.2331, 0.1312, 0.5609], ["H", "2i", 0.2498, 0.9711, 0.3619], ["H", "2i", 0.3044, 0.7737, 0.9564], ["H", "2i", 0.3625, 0.1473, 0.8028], ["H", "2i", 0.338, 0.0867, 0.0156], ["H", "2i", 0.3572, 0.5214, 0.6601], ["H", "2i", 0.4375, 0.6126, 0.4947], ["H", "2i", 0.5096, 0.4629, 0.097], ["N", "2i", 0.4634, 0.9037, 0.6048]], "relaxed_in": "r²SCAN+rVV10", "starting_structure": "a measured one from the Crystallography Open Database"}, "values": {"band_gap_eV": 3.28, "gap_type": "indirect", "valence_top_at": "zone-boundary point k = (0.5, −0.5, 0)", "conduction_bottom_at": "Γ", "least_direct_gap_eV": 3.39, "least_direct_gap_at": "zone-boundary point k = (0.5, −0.5, 0)", "band_gap_with_spin_orbit_eV": 3.28}, "ground_state": {"method": "r²SCAN+rVV10", "program": "dft", "energy_above_hull_meV_per_atom": 168, "band_gap_eV": 2.62, "magnetic_order": "none"}, "notes_on_the_results": {"notes": ["Spin–orbit coupling doesn't change the gap in r²SCAN on this structure, and so is taken not to change HSE06's."]}, "run_times": {"this_property": ["HSE06 single point with band energies (66 atoms, 16 k-points, bands at 5 k-points): 40 s on 32 vCPUs (Intel Xeon).", "r²SCAN single point, 2 runs (66 atoms): 9 s (16 k-points) and 25 s (60 k-points) on 16 vCPUs (Intel Xeon).", "r²SCAN single point with band energies, 3 runs (66 atoms, 16 k-points): from 18 s (bands at 15 k-points) to 30 s (bands at 92 k-points) on 16 vCPUs (Intel Xeon), summing to 72 s.", "r²SCAN+SOC single point with band energies (66 atoms, 16 k-points, with a search for the band edges over many further k-points): 34 s on 16 vCPUs (Intel Xeon).", "Together these used 59 vCPU-minutes.", "Of these, the runs added for a study of the band edges with spin–orbit coupling (methods run: r²SCAN, r²SCAN+SOC) used 37 vCPU-minutes.", "A calculation may also rest on runs that weren't added for it."]}}